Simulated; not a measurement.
{"material": "amorphous SiO₂/largely crystalline HfO₂ with an oxide layer of 75% Be and 25% Ge", "family": "dipole layers between amorphous silica and largely crystalline hafnia", "design": {"dopant": "Be", "codopant": "Ge", "share": 25}, "added_cations_1e14_per_cm2": {"Be": 5.44, "Ge": 1.81}, "method": "Learned potentials made this structure. NEP89 quenched the two films, and PET-MAD relaxed them, and then, with every mass set to 25 u, melted the middle of the stack at 5000 K, held it at 3200 K for 4.5 ps, cooled it to 1400 K in 9 ps and then to 100 K, and relaxed it. r²SCAN at 500 eV (PAW, Γ point, dipole correction) then relaxed it for up to 12 steps, towards 0.12 eV/Å. Atoms tagged 0 stayed where the potentials put them, and those tagged 2 moved as one body. The undoped stacks' and crystalline oxides' values were calculated beforehand in the DFT code, with the same PAW files. A threshold shift is the vacuum step of a blank, which is the same stack with a layer of HfO₂, less this stack's.", "check_against_measurements": "This method missed its check: for six elements, differences between mean shifts were 0.32 V off, where 0.25 was allowed and predicting no change gives 0.44. That supports a large change's direction, and not its size. The other quantities are unchecked. No measured shift was compared for Be. No measured shift was compared for Ge.", "limits": "There is no silicon channel, gate metal or fixed charge, and the layer was put at the interface by hand. The potentials have no explicit long-range electrostatics. PET-MAD's energies favour large dipoles more than r²SCAN's do, so it probably exaggerates differences between layers. The slab's free faces can set its gap. The melt's height is fixed by an assumed volume for each oxide, which the added thickness mostly repeats.", "note": "This is one small glass. Its step scatters from glass to glass by 0.6 to 1.2 V, depending on the layer, so only the mean of many is a prediction. A state's shares are as the DFT code divides it among the atoms, and another division would give other shares.", "zero_of_the_shifts": "The blank only adds HfO₂ to HfO₂, which should shift nothing, yet its vacuum step lies 0.26 ± 0.05 V from that of the stack with no layer, for an unknown cause. So the zero of these shifts is unsure by about that much, and those from the blank were mostly more negative than the measured ones.", "threshold_shift_of_all_cells_V": {"mean": 0.095, "standard_error": 0.079, "cells": 124, "mean_from_the_stack_with_no_layer": 0.355}, "left_out_of_the_mean_because": "the gap was under 0.2 eV", "r2SCAN": {"vacuum_step_hafnia_less_silica_eV": -4.128, "slab_gap_eV": 0.018, "highest_filled_state_shares": {"O": 0.97, "Si": 0.03, "Hf": 0.0, "Be": 0.0, "Ge": 0.0}, "lowest_empty_state_shares": {"O": 0.51, "Si": 0.0, "Hf": 0.23, "Be": 0.01, "Ge": 0.24}, "threshold_shift_V": 2.511, "largest_force_left_eV_per_angstrom": 0.097, "dopants": {"Be": {"effective_coordination_number": 3.14, "oxygen_bond_angstrom": 1.581, "share_of_its_oxygens_on_Si": 0.46, "share_of_its_oxygens_on_Hf": 0.46}, "Ge": {"effective_coordination_number": 4.19, "oxygen_bond_angstrom": 1.831, "share_of_its_oxygens_on_Si": 0.11, "share_of_its_oxygens_on_Hf": 0.89}}, "Si_O_Si_bridges": 43, "oxygens_on_one_Si": 10, "O_O_bonds": 0}, "structure_from_the_learned_potentials": {"cell_angstrom": [10.5, 10.5, 28.0], "elements": "O O O O Si O Si O O O O O Si O O Si Si Si O Si Si O O O Si O Si O O Si O O O Si O O O O O Si Si O O Si O O O O O Si Si O O O O O O Si Si O Si O O O Si Si O O Si O O Si O O Hf Hf O O O O O O O O O Hf Hf O Hf O Hf Hf Hf Hf O O Hf O Hf O O O O O O O O Hf Hf O Hf Hf Hf O O O Hf O O O O O O Hf O Hf O O O O O O Hf Hf O O O Hf O O O O Hf Hf Be O Be O O O Ge O O Be O Be O O Be Be O Ge", "tags": "101100001101111010111001000011101101111100010001011101000000111001010010112112121122211212111222212212111212222211222221211211111212212111122212111111111111111111", "positions_angstrom": [[3.157, 8.387, 10.266], [8.443, 6.073, 7.784], [5.741, 3.645, 10.28], [5.207, 9.795, 11.741], [9.724, 2.888, 8.265], [2.887, 0.908, 7.97], [4.263, 3.494, 6.937], [10.034, 6.24, 5.774], [0.532, 9.273, 10.209], [9.556, 9.059, 12.569], [4.219, 4.968, 6.271], [9.993, 6.435, 10.159], [4.389, 2.807, 9.982], [5.126, 7.217, 10.626], [1.124, 4.744, 11.766], [7.697, 0.242, 5.795], [8.659, 5.852, 13.979], [8.454, 5.959, 6.151], [7.158, 1.119, 11.263], [2.731, 4.623, 11.553], [5.087, 4.763, 13.458], [3.634, 6.554, 8.132], [2.22, 6.694, 5.968], [9.536, 1.243, 12.114], [1.938, 1.7, 6.883], [7.77, 4.581, 5.56], [6.352, 8.117, 6.054], [4.83, 7.526, 5.91], [7.621, 5.438, 10.042], [5.918, 0.306, 10.676], [8.116, 3.446, 11.523], [3.028, 2.708, 6.181], [8.889, 8.783, 8.919], [8.998, 5.587, 9.205], [8.655, 2.882, 7.078], [9.13, 1.998, 9.529], [3.843, 8.137, 12.961], [3.574, 4.95, 12.92], [3.221, 3.166, 11.056], [8.568, 1.948, 11.07], [7.491, 9.409, 8.438], [9.236, 10.458, 5.351], [0.541, 7.594, 7.869], [0.566, 8.929, 11.819], [6.641, 9.567, 5.322], [3.904, 3.24, 8.53], [10.012, 4.357, 8.9], [6.51, 9.797, 9.609], [6.643, 8.289, 7.637], [3.753, 6.933, 9.703], [6.91, 4.42, 11.052], [1.615, 9.645, 12.78], [7.672, 0.173, 7.429], [1.011, 7.359, 11.915], [0.144, 10.117, 7.636], [0.609, 8.67, 5.468], [5.844, 3.1, 6.766], [0.024, 8.908, 8.717], [0.727, 7.261, 6.268], [7.322, 1.73, 5.243], [0.178, 6.053, 11.573], [5.523, 8.387, 15.16], [3.035, 5.67, 10.378], [1.306, 0.767, 5.711], [0.179, 10.134, 6.006], [4.337, 8.455, 11.437], [0.671, 2.4, 7.684], [6.194, 5.139, 12.323], [3.73, 6.478, 6.535], [7.495, 7.1, 5.508], [4.766, 1.258, 10.113], [7.357, 3.101, 6.149], [10.448, 5.348, 19.035], [2.451, 5.426, 18.879], [7.495, 7.142, 22.329], [1.243, 3.662, 18.616], [0.189, 7.173, 17.163], [8.643, 1.892, 22.757], [8.078, 7.16, 17.211], [8.969, 3.644, 20.944], [5.158, 8.901, 18.952], [10.42, 8.886, 19.057], [3.393, 5.388, 22.754], [0.996, 3.639, 20.751], [0.956, 8.892, 22.71], [1.064, 0.15, 18.712], [6.86, 3.377, 15.317], [8.644, 8.89, 22.757], [6.613, 3.745, 18.681], [6.244, 3.644, 20.744], [4.162, 8.691, 16.753], [3.99, 2.022, 17.475], [1.545, 7.298, 18.645], [7.496, 3.642, 22.331], [3.399, 8.896, 22.753], [6.203, 8.894, 22.698], [4.835, 8.894, 21.224], [2.733, 3.684, 17.077], [10.087, 8.893, 21.235], [3.398, 1.893, 22.753], [5.184, 1.944, 19.07], [3.715, 3.642, 20.936], [7.747, 5.425, 19.058], [2.377, 9.202, 18.221], [2.36, 1.72, 18.588], [3.719, 7.143, 20.944], [5.473, 5.684, 14.774], [4.834, 1.894, 21.224], [7.498, 0.141, 22.33], [0.954, 1.894, 22.712], [10.086, 1.893, 21.236], [2.248, 3.641, 22.334], [6.402, 0.03, 18.545], [10.109, 0.374, 17.23], [8.968, 7.145, 20.939], [6.198, 5.393, 22.701], [2.248, 7.142, 22.335], [6.245, 7.141, 20.742], [0.997, 7.145, 20.75], [5.322, 6.945, 17.229], [3.718, 0.145, 20.937], [2.863, 7.058, 17.041], [10.18, 3.484, 17.192], [2.253, 0.142, 22.336], [5.318, 3.522, 16.98], [6.624, 7.187, 18.703], [7.703, 8.97, 18.972], [10.359, 1.962, 19.117], [7.671, 4.247, 16.95], [0.951, 5.397, 22.702], [4.837, 0.252, 17.078], [8.641, 5.395, 22.754], [4.832, 5.392, 21.226], [3.923, 5.392, 17.431], [6.202, 1.895, 22.697], [7.524, 10.122, 16.786], [9.639, 8.651, 15.347], [9.171, 5.467, 17.462], [5.129, 5.227, 19.074], [8.971, 0.142, 20.944], [0.997, 0.141, 20.755], [6.246, 0.142, 20.744], [9.057, 8.929, 17.389], [10.082, 5.396, 21.23], [4.436, 8.827, 14.196], [8.169, 1.867, 15.827], [9.046, 0.044, 12.857], [1.721, 7.376, 14.485], [8.084, 10.235, 14.08], [9.456, 5.9, 12.624], [0.315, 7.34, 15.344], [7.71, 1.905, 18.471], [5.346, 3.241, 14.045], [8.672, 8.75, 13.976], [7.735, 7.204, 14.144], [7.883, 0.349, 15.424], [3.262, 9.35, 15.091], [7.99, 4.434, 14.223], [2.353, 8.702, 13.764], [6.242, 7.083, 14.757], [9.753, 5.876, 15.266], [9.207, 1.958, 17.452]]}, "structure_after_r2SCAN": {"cell_angstrom": [10.5, 10.5, 28.0], "elements": "O O O O Si O Si O O O O O Si O O Si Si Si O Si Si O O O Si O Si O O Si O O O Si O O O O O Si Si O O Si O O O O O Si Si O O O O O O Si Si O Si O O O Si Si O O Si O O Si O O Hf Hf O O O O O O O O O Hf Hf O Hf O Hf Hf Hf Hf O O Hf O Hf O O O O O O O O Hf Hf O Hf Hf Hf O O O Hf O O O O O O Hf O Hf O O O O O O Hf Hf O O O Hf O O O O Hf Hf Be O Be O O O Ge O O Be O Be O O Be Be O Ge", "tags": "101100001101111010111001000011101101111100010001011101000000111001010010112112121122211212111222212212111212222211222221211211111212212111122212111111111111111111", "positions_angstrom": [[3.242, 8.365, 10.248], [8.443, 6.073, 7.784], [5.784, 3.684, 10.282], [5.243, 9.846, 11.743], [9.724, 2.888, 8.265], [2.887, 0.908, 7.97], [4.263, 3.494, 6.937], [10.034, 6.24, 5.774], [0.622, 9.28, 10.17], [9.743, 9.039, 12.492], [4.219, 4.968, 6.271], [10.092, 6.449, 10.095], [4.441, 2.822, 9.96], [5.284, 7.278, 10.504], [1.258, 4.752, 11.729], [7.697, 0.242, 5.795], [8.929, 5.895, 13.932], [8.454, 5.959, 6.151], [7.214, 1.118, 11.31], [2.872, 4.593, 11.597], [5.212, 4.728, 13.543], [3.634, 6.554, 8.132], [2.22, 6.694, 5.968], [9.621, 1.266, 12.078], [1.938, 1.7, 6.883], [7.77, 4.581, 5.56], [6.352, 8.117, 6.054], [4.83, 7.526, 5.91], [7.697, 5.47, 10.099], [5.977, 0.34, 10.676], [8.136, 3.445, 11.565], [3.028, 2.708, 6.181], [8.893, 8.796, 8.956], [9.034, 5.608, 9.193], [8.655, 2.882, 7.078], [9.11, 2.011, 9.526], [4.043, 8.085, 12.873], [3.679, 4.816, 13.021], [3.306, 3.13, 11.084], [8.606, 1.964, 11.071], [7.491, 9.409, 8.438], [9.236, 10.458, 5.351], [0.541, 7.594, 7.869], [0.747, 8.918, 11.752], [6.641, 9.567, 5.322], [3.904, 3.24, 8.53], [10.012, 4.357, 8.9], [6.543, 9.803, 9.632], [6.643, 8.289, 7.637], [3.864, 6.925, 9.679], [6.953, 4.442, 11.073], [1.809, 9.618, 12.714], [7.672, 0.173, 7.429], [1.183, 7.345, 11.836], [0.144, 10.117, 7.636], [0.609, 8.67, 5.468], [5.844, 3.1, 6.766], [0.024, 8.908, 8.717], [0.727, 7.261, 6.268], [7.322, 1.73, 5.243], [0.327, 6.061, 11.475], [5.837, 8.461, 14.906], [3.274, 5.657, 10.469], [1.306, 0.767, 5.711], [0.179, 10.134, 6.006], [4.474, 8.464, 11.346], [0.671, 2.4, 7.684], [6.248, 5.158, 12.366], [3.73, 6.478, 6.535], [7.495, 7.1, 5.508], [4.857, 1.285, 10.07], [7.357, 3.101, 6.149], [11.122, 5.453, 18.899], [3.121, 5.481, 18.676], [8.204, 7.195, 22.184], [1.911, 3.718, 18.428], [0.727, 7.216, 16.98], [9.352, 1.946, 22.612], [8.665, 7.174, 17.128], [9.678, 3.697, 20.799], [5.79, 8.944, 18.893], [11.056, 8.911, 18.939], [4.102, 5.442, 22.609], [1.704, 3.693, 20.606], [1.665, 8.945, 22.564], [1.664, 0.191, 18.547], [7.32, 3.278, 15.222], [9.353, 8.944, 22.612], [7.253, 3.768, 18.525], [6.953, 3.698, 20.599], [4.603, 8.81, 16.532], [4.599, 2.064, 17.305], [2.137, 7.285, 18.442], [8.204, 3.696, 22.185], [4.108, 8.949, 22.608], [6.912, 8.947, 22.553], [5.544, 8.948, 21.079], [3.394, 3.74, 16.922], [10.796, 8.946, 21.09], [4.107, 1.946, 22.608], [5.781, 1.995, 18.929], [4.424, 3.696, 20.791], [8.401, 5.424, 18.919], [2.977, 9.229, 18.068], [2.981, 1.746, 18.393], [4.428, 7.196, 20.799], [5.532, 5.735, 14.845], [5.543, 1.948, 21.078], [8.207, 0.194, 22.185], [1.663, 1.947, 22.567], [10.795, 1.947, 21.091], [2.957, 3.694, 22.189], [7.002, 0.054, 18.411], [10.695, 0.354, 17.102], [9.676, 7.199, 20.794], [6.907, 5.447, 22.556], [2.957, 7.196, 22.189], [6.954, 7.194, 20.597], [1.706, 7.199, 20.605], [5.929, 7.105, 17.029], [4.427, 0.198, 20.792], [3.432, 7.099, 16.838], [10.866, 3.578, 17.054], [2.962, 0.195, 22.19], [5.959, 3.555, 16.869], [7.205, 7.218, 18.538], [8.326, 9.008, 18.87], [11.033, 2.005, 18.99], [8.326, 4.172, 16.795], [1.66, 5.45, 22.557], [5.415, 0.282, 16.933], [9.35, 5.448, 22.608], [5.541, 5.445, 21.081], [4.588, 5.486, 17.144], [6.911, 1.949, 22.552], [8.059, 10.101, 16.691], [10.004, 8.66, 15.198], [9.77, 5.471, 17.346], [5.805, 5.337, 18.87], [9.68, 0.196, 20.799], [1.706, 0.195, 20.609], [6.955, 0.195, 20.599], [9.641, 8.95, 17.296], [10.791, 5.449, 21.084], [4.722, 8.908, 13.986], [8.667, 1.81, 15.634], [9.189, 0.011, 12.75], [2.11, 7.355, 14.357], [8.283, 10.179, 13.992], [9.614, 5.953, 12.533], [0.676, 7.355, 15.158], [8.31, 1.908, 18.352], [5.633, 3.25, 14.146], [8.915, 8.734, 13.907], [7.983, 7.202, 14.17], [8.291, 0.312, 15.325], [3.601, 9.444, 14.961], [8.21, 4.506, 14.134], [2.64, 8.673, 13.602], [6.47, 7.085, 14.721], [10.116, 5.887, 15.128], [9.8, 2.0, 17.248]]}, "run_times": ["melt and quench of 2 cells with the learned potential PET-MAD, 64 runs (162 atoms): 2,275 to 5,627 s each on 4 vCPUs (AMD EPYC, Intel Xeon).", "r²SCAN relaxation, 128 runs (162 atoms): 109 to 960 s each on 16 vCPUs (AMD EPYC, Intel Xeon).", "HSE06 single point, 4 runs (162 atoms): 334 to 816 s each on 16 vCPUs (AMD EPYC, Intel Xeon)."]}